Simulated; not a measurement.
{"formula": "Sc3Au4Al2", "space_group": "C2/m", "property": "optical response and colour of a metal", "method": {"name": "r²SCAN", "program": "dft", "known_error": "In our tests on 21 metals, its reflectance near 633 nm missed the measured one by 4 percentage points in the median, but by 19 to 28 in copper, TiN and AuAl₂, and in an earlier test by 38 in VN."}, "notes": ["The spectrum is that of independent particles, without local fields or spin–orbit coupling. The free electrons' damping isn't calculated, but taken as 0.1 eV. The transitions between bands are smeared by 0.1 eV, and their lifetimes, which would smooth peaks and dips, are left out.", "A reflectance is a flat surface's at normal incidence, and the colour is that of its mirror reflection in daylight. They and ε are means over polarisations. The film is free-standing and has that mean ε, and the sunlight is AM1.5G. The sphere is far smaller than the wavelength, and a value for a range is a mean over photon energy.", "r²SCAN puts the filled d bands of Au too high, so any transitions from them begin too low, in a true metal by some tenths of an eV.", "The lowest plasmon is taken as the first energy at which ε₁ rises through zero with an ε₂ under 2, or under 5 if that zero is sharp. The strongest peak of energy loss can lie far higher. Over 8 eV ε₁ often grazes zero, so the plasmon can be many eV wide, and another zero could have counted. Its energy hasn't been tested against measurement."], "structure": {"cell": {"a": 10.206, "b": 4.453, "c": 8.386, "beta": 118.94}, "sites": [["Sc", "2a", 0, 0, 0], ["Sc", "4i", 0.3468, 0, 0.3139], ["Au", "4i", 0.0716, 0, 0.394], ["Au", "4i", 0.2819, 0, 0.928], ["Al", "4i", 0.3551, 0, 0.6828]], "relaxed_in": "r²SCAN", "starting_structure": "a calculated one from the Alexandria database"}, "values": {"unscreened_plasma_energy_of_free_electrons_eV": 4.17, "least_unscreened_plasma_energy_over_polarisations_eV": 3.17, "polarisation_of_plasmon_and_onset": "in the direction in which the crystal conducts best", "lowest_plasmon_eV": 12.2, "interband_onset_eV": null, "reflectance_percent": {"450 nm": 45, "550 nm": 51, "633 nm": 54, "650 nm": 54}, "permittivity_at_633_nm": {"ε1": -2.9, "ε2": 16}, "interband_ε2": {"0.5 eV": 69, "0.75 eV": 48, "1 eV": 31, "1.25 eV": 22, "1.5 eV": 19, "2 eV": 16, "3 eV": 10, "5 eV": 8.9}, "plasmonic_quality_−ε1/ε2_at_633_nm": 0.18, "colour_CIELAB": {"L*": 77, "a*": 1, "b*": 6, "C*": 6}, "sunlight_absorbed_by_an_opaque_piece_percent": 42, "daylight_through_a_10_nm_film_percent": 31, "width_of_hyperbolic_range_eV": 0.0, "absorption_of_a_small_sphere_in_water_um2_per_um3": {"400 to 700 nm": 20, "700 to 1350 nm": 6.2}, "mean_interband_ε2_from_800_to_2500_nm": 36}, "ground_state": {"method": "r²SCAN", "program": "dft", "energy_above_hull_meV_per_atom": 44, "magnetic_order": "none"}, "notes_on_the_results": {"notes": ["The free electrons' plasma energy is 4.17 eV (4.9 nearly perpendicular to the bc plane, 4.3 along b and 3.2 at 7° from c). The plasmon is given for light polarised in the direction in which the crystal conducts best. That polarisation's ε₁ first rises through zero at 3.49 eV, but with an ε₂ of 7.7 that is too damped to count as a plasmon. The lowest zero that is sharp, or has little loss, is the plasmon at 12.20 eV.", "For light polarised in the direction in which the crystal conducts best, the ε₂ of the transitions between bands is already over 1 at 0.3 eV, the lowest energy that is looked at, so no onset is given. A clear window, in which it stays under 1 just above the plasmon, is looked for only where the plasmon lies under 5 eV.", "At 633 nm, depending on the polarisation, the reflectance runs from 50 to 58%, a contrast of 7 points by the unrounded values.", "The absorption of a small sphere of it in water has no strong, clear peak between 0.5 and 5 eV, but rises to 58 μm² per μm³ by 5 eV. The sphere's plasmon needs ε₁ near −3.5 and a small ε₂.", "From 2.14 eV to 3.52 eV, ε₁ is negative for one polarisation and positive for another, and that is the widest of several such stretches. But to count as hyperbolic it has to be larger in size than ε₂ in both, and no such range is 0.05 eV wide. Within that stretch it comes nearest at 2.96 eV, where ε is −2.3 + 8.2i at 51° from a and 2.5 + 12i at 22° from c."]}, "run_times": {"this_property": ["r²SCAN single point with independent-particle optics (9 atoms, 400 k-points, 200-point k-mesh for the optics, 123 bands, k·p interpolation between the k-points): 2.3 min on 4 vCPUs (AMD EPYC)."]}}